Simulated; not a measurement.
{"formula": "C9H14Br4", "space_group": "P-1", "property": "relaxed structure and formation energy", "method": {"name": "r²SCAN+rVV10", "program": "dft", "known_error": "On molecular and organic crystals with hydrogen in our tests, none with a Hubbard U, it put 14 formation energies 0.1 eV per atom below their measured enthalpies, and made volumes 5% too small, on average. Its competing phases and elements may have used any of our builds. Put on one zero, their energies agreed within 0.13 meV per atom in nine of ten, but about one magnetic run in fifty ended in another state."}, "notes": ["The hull is built from a list of measured and predicted phases of these elements, in the same method. Most of those were relaxed by a learned potential and then loosely by DFT, which in a few left the potential's cell as it was.", "The formation energy leaves out zero-point energy, which matters with so much hydrogen.", "The cohesive energy is relative to free atoms, and not to free molecules.", "An organic compound can lie far above the hull and still keep, since its bonds change only over high barriers.", "The groups are judged by their atoms' distances, and leave out bonds to metals.", "A label such as C1 counts that element's sites, in the structure's order.", "The formation energy is relative to graphite, H₂ molecules and solid Br₂.", "Our list of phases has no other structure of this formula, so none was compared.", "In a crystal of molecules, the gap in r²SCAN+rVV10 was typically 35 to 45% narrower than by G₀W₀ in our tests."], "values": {"formation_energy_eV_per_atom": -0.109, "energy_above_hull_meV_per_atom": 89, "cohesive_energy_eV_per_atom": 4.11, "band_gap_eV": 3.61, "gap_is_direct": false, "least_direct_gap_eV": 3.64, "density_g_per_cm3": 2.51, "volume_Å3_per_atom": 10.82, "magnetic_order": "none", "covalent_groups_of_non_metals_per_formula_unit": {"C9H14Br4": 1}, "dimensions_of_bonding": 0, "is_polar": false, "nearest_neighbours_Å": {"C–H": 1.09, "C–C": 1.51, "C–Br": 1.96}, "neighbours": {"C1": "1 H at 1.09 Å, 2 C at 1.51 and 1.52 Å (C–C–C 119°) and 1 Br at 2.01 Å", "C2, C3, C4, C7, C8 and C9": "2 H at 1.09 to 1.10 Å (105 to 107° apart) and 2 C at 1.51 to 1.55 Å (C–C–C 113 to 119°)", "C5": "1 C at 1.53 Å and 3 Br (1 at 1.96 and 2 at 1.97 Å)", "C6": "1 H at 1.10 Å and 3 C (1 at 1.53, 1 at 1.54 and 1 at 1.55 Å)", "H1, H2, H3, H4, H5, H6, H7, H8, H9, H10, H11, H12, H13 and H14": "1 C at 1.09 to 1.10 Å", "Br1, Br2, Br3 and Br4": "1 C at 1.96 to 2.01 Å"}, "lowest_mixture_of_other_formulas": [{"formula": "CH4", "space_group": "I-43m", "share_of_atoms": 0.463, "formation_energy_eV_per_atom": -0.258, "structure_is_from": "the Materials Project"}, {"formula": "HBr", "space_group": "Cmc2_1", "share_of_atoms": 0.296, "formation_energy_eV_per_atom": -0.264, "structure_is_from": "the Materials Project"}, {"formula": "C", "share_of_atoms": 0.241}], "energy_above_that_mixture_meV_per_atom": 89}, "structure": {"cell": {"a": 7.52, "b": 8.862, "c": 9.389, "alpha": 88.62, "beta": 78.05, "gamma": 72.77}, "sites": [["C", "2i", 0.06, 0.4067, 0.1916], ["C", "2i", 0.0918, 0.1128, 0.1318], ["C", "2i", 0.1276, 0.2682, 0.0828], ["C", "2i", 0.1349, 0.3881, 0.3311], ["C", "2i", 0.1875, 0.8567, 0.26], ["C", "2i", 0.1982, 0.0261, 0.2476], ["C", "2i", 0.3533, 0.325, 0.3041], ["C", "2i", 0.4069, 0.0294, 0.223], ["C", "2i", 0.4393, 0.1482, 0.3228], ["H", "2i", 0.0611, 0.8663, 0.8292], ["H", "2i", 0.0617, 0.3038, -0.0107], ["H", "2i", 0.0702, 0.3134, 0.4056], ["H", "2i", 0.0881, 0.5048, 0.3856], ["H", "2i", 0.089, 0.509, 0.1357], ["H", "2i", 0.1339, 0.0345, 0.0343], ["H", "2i", 0.1224, 0.08, 0.3554], ["H", "2i", 0.2797, 0.2508, 0.0405], ["H", "2i", 0.3897, 0.1211, 0.436], ["H", "2i", 0.3997, 0.3873, 0.3818], ["H", "2i", 0.4158, 0.3586, 0.1965], ["H", "2i", 0.4066, 0.8745, 0.6918], ["H", "2i", 0.4566, 0.0512, 0.1087], ["H", "2i", 0.498, 0.9125, 0.2421], ["Br", "2i", 0.0767, 0.1513, 0.7069], ["Br", "2i", 0.2256, 0.5227, 0.7549], ["Br", "2i", 0.2884, 0.7565, 0.427], ["Br", "2i", 0.3287, 0.7264, 0.0822]], "relaxed_in": "r²SCAN+rVV10", "before_relaxation": {"source": "a measured one from the Crystallography Open Database", "space_group": "P-1", "cell": {"a": 7.624, "b": 8.962, "c": 9.546, "alpha": 88.65, "beta": 78.32, "gamma": 72.26}, "sites": [["C", "2i", 0.0624, 0.4038, 0.1911], ["C", "2i", 0.0966, 0.1106, 0.134], ["C", "2i", 0.129, 0.2653, 0.0856], ["C", "2i", 0.1363, 0.3849, 0.3303], ["C", "2i", 0.1899, 0.8549, 0.259], ["C", "2i", 0.1998, 0.0253, 0.2489], ["C", "2i", 0.3527, 0.3209, 0.3042], ["C", "2i", 0.4077, 0.0252, 0.2263], ["C", "2i", 0.4368, 0.146, 0.326], ["H", "2i", 0.0373, 0.8694, 0.8303], ["H", "2i", 0.0695, 0.2971, 0.0045], ["H", "2i", 0.0831, 0.3141, 0.3903], ["H", "2i", 0.0946, 0.4859, 0.3814], ["H", "2i", 0.0995, 0.4897, 0.1413], ["H", "2i", 0.1327, 0.04, 0.0504], ["H", "2i", 0.1331, 0.0801, 0.3411], ["H", "2i", 0.2632, 0.2445, 0.0509], ["H", "2i", 0.3863, 0.1258, 0.4237], ["H", "2i", 0.3953, 0.379, 0.3677], ["H", "2i", 0.4031, 0.3423, 0.2069], ["H", "2i", 0.4287, 0.8753, 0.6827], ["H", "2i", 0.4494, 0.0481, 0.1276], ["H", "2i", 0.4857, 0.9213, 0.243], ["Br", "2i", 0.0694, 0.1498, 0.7088], ["Br", "2i", 0.2177, 0.5263, 0.757], ["Br", "2i", 0.2892, 0.757, 0.4234], ["Br", "2i", 0.3298, 0.7265, 0.0877]]}}, "measured": ["Measured at 150 K: a = 7.624 Å, b = 8.962 Å, c = 9.546 Å, α = 88.65°, β = 78.32° and γ = 72.26° (Eckenhoff and Pintauer, Dalton transactions, 2011; COD 7015875). The relaxed volume is 3.9% smaller. In the measured cell, the relaxed fractional coordinates put every atom but H within 0.06 Å of its measured place, and every H within 0.22 Å. A measured place of H is often rough, above all where it was found with X-rays, which hardly see H and put it too near the atom that it is bonded to."], "notes_on_the_results": {"notes": ["DFT reaches this structure both by itself and after a learned potential has taken the relaxation's first steps. No distortion of lower symmetry was looked for, except any that an order of spins or orbitals brings, so the crystal may be unstable against one.", "The strongest bonds, judged by their lengths, form separate C₉H₁₄Br₄ groups, and the shortest contact between those is H–H at 2.15 Å. Between atoms other than H it is C–C at 3.66 Å.", "No moments survive from a start with parallel spins.", "The band gap is indirect, from the zone-boundary point k = (0.5, 0, 0) to Γ. The least direct gap lies at Γ. Here k is in the reciprocal axes of the conventional cell."]}, "run_times": {"relaxation_and_ground_state": ["The learned potential PET-MAD, first guess at the structure, which DFT may not use (54 atoms): 22 s on 4 vCPUs (Intel Xeon).", "r²SCAN+rVV10 single point, 2 runs (54 atoms, 18 k-points, spin-polarised): 13 to 15 s each on 16 vCPUs (Intel Xeon).", "r²SCAN+rVV10 relaxation, 3 runs (54 atoms): from 14 s (12 k-points, 7 steps) to 36 s (75 k-points, 2 steps) on 16 vCPUs (Intel Xeon), summing to 77 s.", "r²SCAN+rVV10 single point with band energies, 2 runs (54 atoms, 18 k-points): 12 s (bands at 53 k-points) and 12 s (bands at 29 k-points) on 16 vCPUs (Intel Xeon).", "Together these used 36 vCPU-minutes."]}}